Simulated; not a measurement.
{"formula": "Sc2Se2S", "space_group": "C2/m", "property": "self-trapping of a carrier as a small polaron", "of": {"carrier": "hole"}, "method": {"name": "r²SCAN supercell at one k-point, searched from several distortions in PBEsol, with the carrier's self-interaction avoided by taking its energy from an orbital of the distorted, neutral cell and its forces from a run with a twentieth of it", "program": "VASP 6.6.1, with our DFT code for the permittivities", "known_error": "In 34 cases in oxides and halides, of which only three were free holes, it agreed with measurement on whether a carrier traps itself."}, "notes": ["A starting distortion around a single atom was calculated for Se and S, and for no other element.", "Only a few of the crystal's bonds and sites were distorted, so a trap elsewhere isn't ruled out."], "values": {"trapping_energy_eV": 0.0}, "structure": {"cell": {"a": 6.524, "b": 11.458, "c": 6.487, "beta": 107.19}, "sites": [["Sc", "2a", 0, 0, 0], ["Sc", "2d", 0, 0.5, 0.5], ["Sc", "4g", 0, 0.3376, 0], ["Se", "8j", 0.2422, 0.164, 0.252], ["S", "4i", 0.2746, 0, 0.7685]], "relaxed_in": "r²SCAN", "starting_structure": "a calculated one, made by putting other elements into a structure from the Materials Project or the Crystallography Open Database and relaxing it with the learned potential PET-OMat"}, "ground_state": {"method": "r²SCAN", "program": "our DFT code", "energy_above_hull_meV_per_atom": 8, "magnetic_order": "none"}, "notes_on_the_results": {"notes": ["The supercell has 50 atoms, and its images lie 10.5 Å apart. In that cell, at one mean-value k-point, away from Γ, VASP relaxed four starting distortions with PBEsol, in which none bound the hole, and then the likeliest of them with r²SCAN. In r²SCAN, at that k-point, the undistorted cell's highest filled orbital is 64% on Se, 26% on S and 10% on Sc, counting only what lies within spheres about the atoms.", "No self-trapped hole was found. From the likeliest starting structure it spread too far to count as localised in both functionals, even when the forces that it exerts on the atoms were artificially increased. So the trapping energy is given as 0. A large polaron, wider than the cell, isn't ruled out.", "The remaining notes are on the crystal's structure and ground state.", "At its size, the gap in r²SCAN is typically 20 to 40% too narrow, by our tests, and can be under half the real one."]}, "run_times": {"this_property": ["Our DFT code, r²SCAN single point (10 atoms, 36 k-points): 5 s on 4 vCPUs (AMD EPYC 9R45).", "Our DFT code, r²SCAN DFPT Γ-point phonons, permittivity and Born charges with their ground state (10 atoms, 80 k-points, further k-points of its own for the field's response): 3.5 min on 4 vCPUs (Intel Xeon Gold 6455B).", "pydefect, finite-size charge corrections: 5 s on 4 vCPUs (AMD EPYC)."]}}